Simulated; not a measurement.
{"formula": "Ni2(SeO3)(SeO4)", "space_group": "Cm", "property": "band gap and magnetic moments under pressure", "method": {"name": "r²SCAN+U+rVV10 (U = 2.4 eV on Ni), from cells of slightly less and more volume with the shape and atoms relaxed, at 0 K", "program": "dft", "known_error": "In our tests of r²SCAN on nine mostly stiff crystals without moments, the gap's dE/d ln V was on average 1.0 eV from the measured one and its dE/dP 7 meV per GPa, though a soft crystal's error per GPa can be many times that, and those tests say nothing of a magnet's slopes."}, "notes": ["Its molecules, chains or layers are only weakly bound to one another, so the modulus, and any slope per GPa, is rough.", "The remaining notes are on the crystal's structure and ground state.", "In our tests on oxides of divalent Mn or Ni, the gap in r²SCAN with a U was mostly too narrow, by up to 1.8 eV.", "r²SCAN+U+rVV10 can choose the wrong magnetic order, or give one to a crystal that really has none."], "caution": "Some of these results are doubtful; see the notes after them.", "values": {"gap_slope_with_pressure_meV_per_GPa": -72.6, "gap_slope_with_log_volume_eV": 1.02, "least_direct_gap_slope_with_log_volume_eV": 0.17, "log_moment_slope_with_log_volume": 0.02, "hydrostatic_bulk_modulus_GPa": 14.1}, "structure": {"cell": {"a": 5.786, "b": 8.47, "c": 6.969, "beta": 94.07}, "sites": [["Ni", "4b", 0, 0.1882, 0], ["Se", "2a", 0.2399, 0, 0.2815], ["Se", "2a", 0.755, 0, 0.7218], ["O", "2a", 0.041, 0, 0.7846], ["O", "2a", 0.6744, 0, 0.498], ["O", "2a", 0.9586, 0, 0.1792], ["O", "4b", 0.1822, 0.3361, 0.8378], ["O", "4b", 0.3143, 0.1614, 0.1509]], "relaxed_in": "r²SCAN+U+rVV10 (U = 2.4 eV on Ni)", "starting_structure": "a calculated one from the Alexandria database"}, "ground_state": {"method": "r²SCAN+U+rVV10", "program": "dft", "energy_above_hull_meV_per_atom": 147, "band_gap_eV": 3.79, "magnetic_order": "antiferromagnetic"}, "notes_on_the_results": {"notes": ["With 2% less and more volume (steps of 0.02 in ln V), and the shape and atoms relaxed, in the same magnetic order, the pressure changes by +0.30 and −0.26 GPa, which is a bulk modulus of 14.1 GPa. Each 1% of volume changes a by −0.10%, b by 0.16% and c by 0.92%, and the angles too.", "The r²SCAN+U+rVV10 gap changes by −22 meV when squeezed and by +19 meV when stretched, so dE/d ln V is 1.02 eV and dE/dP is −72.6 meV per GPa.", "The least direct gap changes by −4 meV when squeezed and by +3 meV when stretched, so its dE/d ln V is 0.17 eV and its dE/dP is −11.7 meV per GPa.", "The integral of the spin density's size, which is 0.35 μB per atom, changes by −0.03% when squeezed and by +0.03% when stretched, so d ln m/d ln V is 0.02.", "In this method a strain lowers the structure's energy, so it is mechanically unstable, and these results are for it with its symmetry kept.", "A slope of under 1 eV in the volume is within the method's error, so even its sign is unsure."]}, "run_times": {"this_property": ["r²SCAN+U+rVV10 relaxation in a fixed cell, 9 runs (11 atoms, 240 k-points, spin-polarised): from 31 s (1 step) to 1.7 min (7 steps) on 16 vCPUs (AMD EPYC), summing to 10 min.", "r²SCAN+U+rVV10 single point with band energies, 3 runs (11 atoms, 240 k-points, spin-polarised): from 34 s (bands at 91 k-points) to 35 s (bands at 92 k-points) on 16 vCPUs (AMD EPYC), summing to 1.7 min.", "Together these used 3.2 vCPU-hours."]}}